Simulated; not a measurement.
{"formula": "MoO2(TeO3)", "space_group": "P2_1/c", "property": "one free layer's structure and bands, and the energy to peel it off the crystal", "method": {"name": "r²SCAN+rVV10, with HSE06 for the gap that is marked so", "program": "dft", "known_error": "In our tests its exfoliation energies lay within the wide scatter of measurements for three crystals and 35% under the one measurement for a fourth, the gaps of 11 monolayers were on average a fifth narrower than tunnelling spectra give on a substrate (which itself narrows them), and the ionisation energies of three dichalcogenides were within 0.15 eV of the usual values on a substrate, so that with the narrow gaps their affinities came out 0.4 to 0.6 eV too large, while wide-gap BN's ionisation energy was 1.5 eV too small. Those tests were all without HSE06."}, "notes": ["Energies are for each Å² that the layer has in the crystal.", "Here k is in the reciprocal vectors of the layer's cell.", "The layer's other figures leave out spin–orbit coupling.", "The shortest contact between the crystal's layers is Te–O.", "The layer was relaxed with about 14 Å of vacuum between its images, keeping its symmetry, and wasn't tested for distortions or unstable vibrations. Its cell is converged to about 0.3% by its stress, with any steps made between relaxations in fixed cells.", "The space group and the ground state are the bulk crystal's, as are the sizes of the errors in the later notes, though their warnings about the method hold for the layer too.", "The remaining notes are on the crystal's structure and ground state.", "In a wide-gap oxide of Ti, V, Nb, Ta, Mo or W, the gap in r²SCAN+rVV10 is typically 0 to 15% below the measured edge of absorption, by our tests."], "caution": "Some of these results are doubtful; see the notes after them.", "values": {"exfoliation_energy_meV_per_Å2": 24.5, "exfoliation_energy_meV_per_atom": 48, "layer_band_gap_eV": 2.99, "layer_gap_is_direct": null, "layer_least_direct_gap_eV": 3.03, "layer_least_direct_gap_at": "a point near k = (0.17, −0.08)", "layer_band_gap_hse06_eV": 3.89, "layer_band_gap_with_spin_orbit_eV": 2.98, "layer_ionisation_energy_eV": 7.76, "layer_electron_affinity_eV": 4.77, "layer_magnetic_order": "none", "layer_thickness_between_outermost_nuclei_Å": 5.66, "layer_strain_when_freed_percent": {"least": -5.0, "greatest": 1.1}, "layer_spacing_in_the_crystal_Å": 6.85, "shortest_contact_between_layers_Å": 2.93}, "structure": {"free_layer": {"layer_group_in_its_standard_setting": "p-1", "cell": {"a": 4.72, "b": 5.593, "gamma": 90.41}, "columns": ["element", "x", "y", "height_Å"], "atoms": [["Mo", 0.9813, 0.8498, -1.508], ["Mo", 0.0187, 0.1502, 1.508], ["Te", 0.5059, 0.3303, -1.38], ["Te", 0.4941, 0.6697, 1.38], ["O", 0.7626, 0.875, -2.829], ["O", 0.2654, 0.064, -1.967], ["O", 0.1468, 0.5694, -1.817], ["O", 0.7948, 0.1267, -0.491], ["O", 0.6813, 0.6555, -0.341], ["O", 0.3187, 0.3444, 0.341], ["O", 0.2052, 0.8733, 0.491], ["O", 0.8532, 0.4306, 1.817], ["O", 0.7346, 0.9361, 1.967], ["O", 0.2374, 0.125, 2.829]], "relaxed_in": "r²SCAN+rVV10"}, "bulk_crystal": {"cell": {"a": 4.706, "b": 13.691, "c": 5.848, "beta": 92.78}, "sites": [["Mo", "4e", 0.0199, 0.1091, 0.1648], ["Te", "4e", 0.4867, 0.0978, 0.6967], ["O", "4e", 0.1421, 0.6327, 0.0816], ["O", "4e", 0.2062, 0.0362, 0.8786], ["O", "4e", 0.2406, 0.2062, 0.1406], ["O", "4e", 0.2683, 0.645, 0.5559], ["O", "4e", 0.3115, 0.0225, 0.3343]], "relaxed_in": "r²SCAN+rVV10", "starting_structure": "a calculated one from the Open Quantum Materials Database"}}, "ground_state": {"method": "r²SCAN+rVV10", "program": "dft", "energy_above_hull_meV_per_atom": 16, "magnetic_order": "none"}, "notes_on_the_results": {"notes": ["The layer's gap comes out indirect, with its valence top at a point near k = (0.14, −0.13) and its conduction bottom at a point near k = (0.29, −0.12), but by under 0.1 eV, too little for the method to settle.", "In HSE06, by the DFT code, at the same positions and without spin–orbit coupling, the layer's gap is 3.89 eV, direct or nearly so. The crystal's gap in HSE06 is 3.91 eV.", "In the DFT code's r²SCAN+rVV10, the layer's gap is 2.98 eV with spin–orbit coupling and 2.99 eV without."]}, "run_times": {"this_property": ["r²SCAN+rVV10 single point, 6 runs (28 atoms, 40 k-points): 9 to 15 s each on 16 vCPUs (AMD EPYC), summing to 74 s.", "r²SCAN+rVV10 single point, 3 runs (14 atoms, cell with vacuum): from 11 s (18 k-points) to 15 s (20 k-points) on 4 vCPUs (AMD EPYC), summing to 39 s.", "r²SCAN+rVV10 relaxation in a fixed cell, 8 runs (14 atoms, 20 k-points, cell with vacuum): from 8 s (7 steps) to 19 s (11 steps) on 16 vCPUs (AMD EPYC), summing to 94 s.", "r²SCAN+rVV10 single point with band energies, 6 runs (14 atoms, 20 k-points, cell with vacuum): from 7 s (bands at 15 k-points) to 16 s (bands at 82 k-points) on 16 vCPUs (AMD EPYC), summing to 72 s.", "HSE06 single point with band energies (14 atoms, 20 k-points, bands at 5 k-points, cell with vacuum): 22 s on 32 vCPUs (Intel Xeon).", "HSE06 single point with band energies (28 atoms, 16 k-points, bands at 5 k-points): 33 s on 16 vCPUs (AMD EPYC).", "r²SCAN+rVV10+SOC single point with band energies (14 atoms, 18 k-points, bands at 16 k-points, cell with vacuum): 15 s on 16 vCPUs (AMD EPYC).", "Together these used 91 vCPU-minutes."]}}